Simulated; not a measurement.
{"subject": "Diffusion of one Ta adatom on θ-TaN(0001), with a full layer of NH in the places of the next N", "series": ["Adatoms on θ-TaN(0001), with a full layer of NH in the places of the next N, in which the adatom changes"], "substrate": "The cell has Ta₄₈H₁₂N₄₈ and one adatom, in 10.15 × 10.15 Å at 120°, and is 26.4 Å high. The slab was cut from the bulk crystal, with 7 atomic layers, and Ta outermost on both sides before its top was covered. The lowest 3 are held at the bulk's places. Its lattice constants are r²SCAN+rVV10's. θ-TaN has the structure of WC, and isn't the usual hexagonal phase, ε. Barrier films are mostly cubic or amorphous. The full, ordered layer is an idealised ending. The clean slab was relaxed in each semilocal method, also from one random shake, which found nothing lower by over 0.02 eV.", "method": {"rev-vdW-DF2": "Plane-wave PAW in the DFT code, with a cutoff of 510 eV (the middle of a smooth one), 3 × 3 k-points centred on Γ, Gaussian smearing of 0.15 eV extrapolated to zero, and a dipole correction. Spin is collinear, with a free moment. Each site and saddle is converged to 0.03 eV/Å on DFT's own forces, and each saddle's DFT curvature along its path is negative or nearly zero, unless a doubt says otherwise. Forces had an SCF tolerance of 1e-6 eV an atom, which is looser than the default. Each energy had the default, and the program's search for lower electronic states. In a magnetic slab that search keeps the order of the slab's moments.", "r²SCAN+rVV10": "Converged in the same way in the same cell, with a cutoff of 510 eV. rev-vdW-DF2's points didn't give its barriers, so it had a search of its own, from those paths.", "RPBE": "Converged in the same way in the same cell, with a cutoff of 510 eV. rev-vdW-DF2's points didn't give its barriers, so it had a search of its own, from those paths.", "search": "The learned potential PET-MAD-S v1.6.0 and then PET-OMAD-S v1.0.0, corrected to this case's 124 rev-vdW-DF2 points, proposed the structures. From 6 unlike places it found 4 sites and traced 20 paths between sites. Exchange with the surface's atoms isn't covered. Every energy here is DFT's, but which sites a saddle joins, and the stability of each point in other directions, rest on that corrected potential. Two uncorrected potentials also relaxed starts on and between the surface's caps, and gave no new low site.", "left_out": "The energies have no zero-point or thermal part, and no spin–orbit coupling. The cell is neutral, and the surface has no defects but those named."}, "known_errors": ["Against 87 measured barriers on flat faces, mostly of metals, r²SCAN+rVV10's median error is 26% (0.08 eV), more often too high than too low, which misses our mark of 20%. Between cases that share an adatom or a substrate and differ by over 0.1 eV, it has the right order in 169 of 186 pairs, with a mean error of 47% of the mean difference. The measurements have errors too, and those of different laboratories sometimes differ severalfold. Only 9 of them aren't on metals (Ge(001), Si(001), TiO2(110), graphene), and there the median error is 31% (0.09 eV), or 26% in PBEsol.", "Against 26 measured adsorption energies of metal atoms, nearly all on metals, r²SCAN+rVV10's median error is 26% (0.53 eV; always guessing the measured median gives 15%), and it binds too strongly in 21. That misses our mark of 10%.", "A harder search from other starts, begun on another potential, was made for 19 random cases of this sort (4 slower ones, on the less symmetric faces above all, had not ended, and may do worse). It changed 1 of 18 barriers by over 0.03 eV (+0.12 eV), and 3 more had a value in only one of the searches. Rearranged structures are only met by chance, and it met one over 0.1 eV below the usual search's lowest in 4 of those cases. In one its lowest site was 0.1 eV (3%) lower.", "Thicker or wider slabs of this sort weren't tried with an adatom."], "meanings": "An adsorption energy is from the clean slab and the free atom, and is negative where the atom binds. A barrier for hopping is the highest saddle on the lowest route that was found from the adatom's lowest site to a copy of it, less that site's energy. A structure counts as rearranged, and not as a site, if an atom of the slab has left its place, or if the adatom lies over 2 Å below where it would touch the slab from above (by covalent radii). Hydrogen isn't counted in that height, and at a site the hydrogens may have turned, and one may have left its atom, by up to 4.2 Å.", "doubts": ["Some of these results are doubtful; see the notes after them."], "energies_eV": {"adsorption energy": {"rev-vdW-DF2": -8.258, "r²SCAN+rVV10": -8.423, "RPBE": -7.412}, "adsorption energy in the rearranged structure": {"rev-vdW-DF2": -8.535}}, "not_found": ["rev-vdW-DF2 has no barrier for hopping in the easiest direction, as it didn't converge on a saddle at the top of the path.", "r²SCAN+rVV10 has no barrier for hopping in the easiest direction, as its search ended with no route whose site and highest saddle it had both matched to converged ones.", "RPBE has no barrier for hopping in the easiest direction, as it didn't converge on a saddle at the top of the path."], "agreement_between_methods": ["The adsorption energy spans 1.011 eV among these 3 methods, or 13% of their mean size.", "They agree on the sign of each energy that more than one of them gives."], "sites_and_saddles_in_rev-vdW-DF2": {"lowest site": {"nearest_neighbours_A": "1 H at 1.85, 1 N at 1.87, 2 N at 1.99, 2 H at 2.61, 2 Ta at 2.89, 1 Ta at 3.02", "height_over_the_clean_slab's_outermost_atom_A": 0.11, "most_displaced_atom_of_the_slab": "H, by 2.31 Å, with its neighbours 1 Ta at 1.85 Å", "adatom's_Bader_charge_e": 2.07, "adatom's_Hirshfeld_moment_muB": 0.0, "change_in_the_work_function_eV": 0.17, "atoms_around_the_adatom_A": "Ta 0.00 0.00 0.00; H 0.25 0.00 1.83; N 1.57 0.00 -1.02; N -1.00 1.45 -0.93; N -1.00 -1.45 -0.93; H -1.40 2.18 -0.30; H -1.40 -2.18 -0.30; Ta 0.68 1.49 -2.38; Ta 0.68 -1.49 -2.38; Ta -1.90 0.00 -2.35; H 1.55 2.95 -0.10; H 1.55 -2.96 -0.10; N 1.53 2.94 -1.12; N 1.53 -2.94 -1.12; H -3.61 0.00 -0.08; N -3.58 0.00 -1.10; Ta 3.20 0.00 -2.36; N 1.50 0.00 -3.85"}, "other site 1": {"energy_over_the_lowest_site_eV": 1.82, "nearest_neighbours_A": "1 N at 1.84, 1 H at 1.86, 2 N at 2.02, 2 H at 2.58, 1 Ta at 2.70", "height_over_the_clean_slab's_outermost_atom_A": 0.34, "most_displaced_atom_of_the_slab": "H, by 2.34 Å, with its neighbours 1 Ta at 1.86 Å", "adatom's_Bader_charge_e": 2.14, "adatom's_Hirshfeld_moment_muB": 0.0, "change_in_the_work_function_eV": 0.22, "atoms_around_the_adatom_A": "Ta 0.00 0.00 0.00; N 0.69 -1.20 -1.21; H 0.24 -0.40 1.80; N 0.76 1.55 -1.05; N -1.73 0.12 -1.05; H 0.49 2.46 -0.59; H -2.38 0.81 -0.59; Ta -0.15 0.26 -2.68; H 3.32 0.24 -0.32; H -1.87 -2.76 -0.32; N 3.27 0.23 -1.34; N -1.83 -2.72 -1.34; Ta 2.40 -1.22 -2.59; Ta -0.14 -2.69 -2.59; H -1.89 3.28 -0.32; N -1.82 3.15 -1.33; Ta 2.41 1.69 -2.57; Ta -2.67 -1.24 -2.57; Ta -0.15 3.17 -2.60; Ta -2.67 1.71 -2.60"}, "rearranged structure": {"energy_over_the_lowest_site_eV": -0.278, "nearest_neighbours_A": "1 H at 1.83, 1 H at 1.87, 2 N at 1.93, 1 N at 2.17, 1 H at 2.45, 1 Ta at 2.88, 2 Ta at 3.03", "height_over_the_clean_slab's_outermost_atom_A": 0.16, "most_displaced_atom_of_the_slab": "H, by 2.82 Å, with its neighbours 1 Ta at 1.87 Å", "adatom's_Bader_charge_e": 2.21, "adatom's_Hirshfeld_moment_muB": 0.0, "change_in_the_work_function_eV": 1.51, "atoms_around_the_adatom_A": "Ta 0.00 0.00 0.00; H -1.20 0.00 1.38; H 1.22 0.01 1.41; N -0.65 1.46 -1.09; N -0.65 -1.46 -1.09; N 1.89 0.00 -1.08; H 2.44 0.00 -0.21; Ta -1.48 0.00 -2.47; Ta 1.08 1.47 -2.42; Ta 1.08 -1.48 -2.42; H -3.10 0.00 -0.17; N -3.18 0.00 -1.19; H 1.92 2.93 -0.15; H 1.92 -2.93 -0.15; N 1.93 2.94 -1.17; N 1.93 -2.95 -1.17; Ta -1.45 2.90 -2.40; Ta -1.45 -2.91 -2.40"}}, "in_the_other_searches": {"r²SCAN+rVV10": {"lowest site": {"nearest_neighbours_A": "1 H at 1.84, 1 N at 1.86, 2 N at 1.98, 2 H at 2.59, 1 Ta at 2.87, 1 Ta at 2.88, 1 Ta at 3.00", "size_of_the_adatom's_moment_muB": 0.0}}, "RPBE": {"lowest site": {"nearest_neighbours_A": "1 H at 1.86, 1 N at 1.88, 2 N at 1.99, 2 H at 2.62, 2 Ta at 2.91, 1 Ta at 3.04", "size_of_the_adatom's_moment_muB": 0.0}}}, "clean_surface": {"work_function_eV": {"rev-vdW-DF2": 3.18, "r²SCAN+rVV10": 2.89, "RPBE": 2.87}, "top_layer's_d_band_centre_from_the_Fermi_level_eV": {"rev-vdW-DF2": {"Ta": 2.07}}, "largest_Hirshfeld_moment_of_an_atom_muB": {"rev-vdW-DF2": 0.0, "r²SCAN+rVV10": 0.32, "RPBE": 0.0}}, "free_atom": {"moment_muB": {"rev-vdW-DF2": 3.0, "r²SCAN+rVV10": 3.0, "RPBE": 3.0}}, "notes_on_the_results": {"doubts": ["The search met a structure in which the atom has gone beneath the surface, or displaced or reacted with its atoms, and which is 0.28 eV lower in rev-vdW-DF2, 0.32 eV lower in r²SCAN+rVV10 and 0.33 eV lower in RPBE. So any barriers are those of a metastable adatom, and the barrier to that structure, which wasn't calculated, may be lower.", "In rev-vdW-DF2 and RPBE a path between sites that is lower than the hop leads down into a rearranged structure, on the corrected potential. It wasn't counted as a hop, so the atom may well sink or react before it hops, and no rates are given.", "At the lowest site one N–H bond has gone from 1.02 to 3.14 Å, with that H 1.85 Å from the adatom. So the adsorption energy includes a partial or whole reaction with the surface, and a hop may break and remake such bonds.", "For the clean slab, the program warned in r²SCAN+rVV10 that a lower magnetic order may exist.", "The clean slab is magnetic in r²SCAN+rVV10 (up to 0.32 μB on an atom), but not in rev-vdW-DF2 and RPBE. That magnetism may be an error of the functional, which its values then carry."]}, "run_times": ["r²SCAN+rVV10 relaxation of a clean slab (108 atoms): 7,607 s on 16 vCPUs (AMD EPYC).", "rev-vdW-DF2 relaxation of a clean slab, 2 runs (108 atoms): 105 to 492 s each on 16 vCPUs (AMD EPYC).", "search for sites and paths on the learned potential PET-MAD-S v1.6.0 (109 atoms): 1,562 s on 8 vCPUs (AMD EPYC).", "rev-vdW-DF2 single points that steer the search in the DFT code, 21 runs (109 atoms): 144 to 1,277 s each on 16 vCPUs (AMD EPYC, AMD EPYC 9755, Intel Xeon, Intel Xeon 6975P-C).", "search for sites and paths on the learned potential PET-OMAD-S v1.0.0, corrected to the DFT points so far, 8 runs (109 atoms): 659 to 1,114 s each on 8 vCPUs (AMD EPYC, Intel Xeon).", "rev-vdW-DF2 points that settle a minimum, and its search for lower states, in the DFT code, 3 runs (109 atoms): 1,193 to 3,131 s each on 16 vCPUs (Intel Xeon, Intel Xeon 6975P-C).", "rev-vdW-DF2 points that settle a saddle, and its search for lower states, in the DFT code, 13 runs (109 atoms): 609 to 3,098 s each on 16 vCPUs (AMD EPYC, Intel Xeon).", "search for sites between the caps, on the learned potential PET-MAD-S v1.6.0 (109 atoms): 124 s on 16 vCPUs (AMD EPYC).", "search for sites between the caps, on the learned potential PET-OMat-S v1.0.0 (109 atoms): 54 s on 16 vCPUs (Intel Xeon).", "search for sites and paths on the learned potential PET-OMAD-S v1.0.0, corrected to the DFT points so far, 22 runs (109 atoms): 674 to 4,706 s each on 16 vCPUs (AMD EPYC, Intel Xeon).", "rev-vdW-DF2 single point of a clean slab, with the search for lower states, in the DFT code (108 atoms): 520 s on 16 vCPUs (AMD EPYC).", "rev-vdW-DF2 states of a free atom in the DFT code (1 atoms): 44 s on 8 vCPUs (AMD EPYC).", "r²SCAN+rVV10 single point of a clean slab, with the search for lower states, in the DFT code (108 atoms): 3,255 s on 16 vCPUs (AMD EPYC).", "r²SCAN+rVV10 states of a free atom in the DFT code (1 atoms): 64 s on 8 vCPUs (AMD EPYC).", "r²SCAN+rVV10 points that settle a minimum, and its search for lower states, in the DFT code, 2 runs (109 atoms): 3,689 to 4,276 s each on 32 vCPUs (Intel Xeon).", "r²SCAN+rVV10 single points that steer the search in the DFT code, 35 runs (109 atoms): 941 to 4,749 s each on 16 vCPUs (AMD EPYC, AMD EPYC 9755, Intel Xeon, Intel Xeon 6975P-C, Intel Xeon Platinum 8259CL, Intel Xeon Platinum 8488C).", "r²SCAN+rVV10 points that settle a saddle, and its search for lower states, in the DFT code, 2 runs (109 atoms): 1,998 to 5,464 s each on 32 vCPUs (AMD EPYC, Intel Xeon 6975P-C).", "r²SCAN+rVV10 points that settle a saddle, and its search for lower states, in the DFT code, 15 runs (109 atoms): 1,332 to 14,921 s each on 16 vCPUs (AMD EPYC 9755, Intel Xeon 6975P-C, Intel Xeon Platinum 8488C).", "r²SCAN+rVV10 points that settle a minimum, and its search for lower states, in the DFT code, 2 runs (109 atoms): 8,322 to 9,880 s each on 16 vCPUs (AMD EPYC 9755, Intel Xeon Platinum 8488C).", "RPBE relaxation of a clean slab, 2 runs (108 atoms): 105 to 1,161 s each on 16 vCPUs (AMD EPYC).", "RPBE single point of a clean slab, with the search for lower states, in the DFT code (108 atoms): 1,010 s on 16 vCPUs (AMD EPYC).", "RPBE states of a free atom in the DFT code (1 atoms): 22 s on 8 vCPUs (AMD EPYC).", "RPBE points that settle a minimum, and its search for lower states, in the DFT code, 3 runs (109 atoms): 1,041 to 1,601 s each on 16 vCPUs (Intel Xeon).", "RPBE single points that steer the search in the DFT code, 11 runs (109 atoms): 166 to 879 s each on 16 vCPUs (AMD EPYC, Intel Xeon).", "RPBE points that settle a saddle, and its search for lower states, in the DFT code, 6 runs (109 atoms): 981 to 4,552 s each on 16 vCPUs (AMD EPYC, AMD EPYC 9755, Intel Xeon, Intel Xeon 6975P-C)."]}